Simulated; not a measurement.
{"formula": "C12H8MnN10", "space_group": "P-1", "property": "electric field gradients and quadrupole couplings", "method": {"name": "r²SCAN+rVV10", "program": "dft", "known_error": "In our tests on 74 crystals, none a known magnet or with a U, 83 quadrupole couplings lay typically 10% from the measured ones, but small ones can be far off, and in four salts with nearly degenerate d orbitals Fe's Mössbauer splittings were mostly 1.6 to 3 times too large."}, "notes": ["The gradients are for atoms at rest. Vzz is the tensor's principal value of largest size. A coupling is the size of eQVzz/h, for the isotope's tabulated quadrupole moment Q (Stone, IAEA, INDC(NDS)-0833, 2021). A site's number counts its element's sites in the structure's order.", "The gradients are those of the magnetic state, whose order, uneven filling of the orbitals or slight distortion can give a site a gradient or an asymmetry that the structure's symmetry forbids. Where it makes a site's atoms differ, the largest is given. An NQR line leaves out the hyperfine field of that order, which would split it.", "Our tests had no ²H, and no ¹⁴N in a molecule. Where water or a CH₃, NH₃ or NH₄ group turns, a measured coupling is an average, and can be far smaller.", "The remaining notes are on the crystal's structure and ground state.", "Without a U, the gap in r²SCAN+rVV10 of a compound with moments on an open d shell can be several times too narrow.", "r²SCAN+rVV10 can choose the wrong magnetic order, or give one to a crystal that really has none."], "caution": "Some of these results are doubtful; see the notes after them.", "structure": {"cell": {"a": 6.256, "b": 7.236, "c": 8.351, "alpha": 86.47, "beta": 68.04, "gamma": 88.79}, "sites": [["Mn", "1a", 0, 0, 0], ["C", "2i", 0.0839, 0.7362, 0.5376], ["C", "2i", 0.1158, 0.2818, 0.4974], ["C", "2i", 0.2373, 0.8937, 0.2628], ["C", "2i", 0.2685, 0.826, 0.4123], ["C", "2i", 0.3015, 0.3707, 0.9254], ["C", "2i", 0.3462, 0.6806, 0.85], ["N", "2i", 0.0406, 0.8742, 0.2389], ["N", "2i", 0.1377, 0.2152, 0.642], ["N", "2i", 0.2169, 0.2329, 1.0017], ["N", "2i", 0.3022, 0.8391, 0.8501], ["N", "2i", 0.415, 0.5115, 0.8333], ["H", "2i", 0.0892, 0.6818, 0.6597], ["H", "2i", 0.2656, 0.3543, 0.4057], ["H", "2i", 0.3725, 0.9685, 0.1591], ["H", "2i", 0.4329, 0.8446, 0.4252]], "relaxed_in": "r²SCAN+rVV10", "starting_structure": "a measured one from the Crystallography Open Database"}, "values": {"sites": {"Mn": {"Vzz_1e21_V_per_m2": -1.43, "asymmetry": 0.88, "Vzz_axis": "towards a neighbouring N", "isotope": "55Mn", "quadrupole_coupling_size_MHz": 11.4, "highest_NQR_line_MHz": 3.08}, "C1": {"Vzz_1e21_V_per_m2": 3.96, "asymmetry": 0.08}, "C2": {"Vzz_1e21_V_per_m2": 3.26, "asymmetry": 0.52}, "C3": {"Vzz_1e21_V_per_m2": 3.55, "asymmetry": 0.66}, "C4": {"Vzz_1e21_V_per_m2": 3.99, "asymmetry": 0.08}, "C5": {"Vzz_1e21_V_per_m2": -2.76, "asymmetry": 0.11}, "C6": {"Vzz_1e21_V_per_m2": -2.78, "asymmetry": 0.22}, "N1": {"Vzz_1e21_V_per_m2": -9.07, "asymmetry": 0.1, "isotope": "14N", "quadrupole_coupling_size_MHz": 4.48, "highest_NQR_line_MHz": 3.47}, "N2": {"Vzz_1e21_V_per_m2": -11.3, "asymmetry": 0.01, "isotope": "14N", "quadrupole_coupling_size_MHz": 5.59, "highest_NQR_line_MHz": 4.21}, "N3": {"Vzz_1e21_V_per_m2": -2.98, "asymmetry": 0.87, "isotope": "14N", "quadrupole_coupling_size_MHz": 1.47, "highest_NQR_line_MHz": 1.42}, "N4": {"Vzz_1e21_V_per_m2": -2.91, "asymmetry": 0.8, "isotope": "14N", "quadrupole_coupling_size_MHz": 1.44, "highest_NQR_line_MHz": 1.37}, "N5": {"Vzz_1e21_V_per_m2": 7.87, "asymmetry": 0.38, "isotope": "14N", "quadrupole_coupling_size_MHz": 3.89, "highest_NQR_line_MHz": 3.29}, "H1": {"Vzz_1e21_V_per_m2": 2.85, "asymmetry": 0.04, "isotope": "2H", "quadrupole_coupling_size_MHz": 0.197, "highest_NQR_line_MHz": 0.15}, "H2": {"Vzz_1e21_V_per_m2": 2.77, "asymmetry": 0.06, "isotope": "2H", "quadrupole_coupling_size_MHz": 0.192, "highest_NQR_line_MHz": 0.147}, "H3": {"Vzz_1e21_V_per_m2": 2.75, "asymmetry": 0.06, "isotope": "2H", "quadrupole_coupling_size_MHz": 0.19, "highest_NQR_line_MHz": 0.146}, "H4": {"Vzz_1e21_V_per_m2": 2.74, "asymmetry": 0.04, "isotope": "2H", "quadrupole_coupling_size_MHz": 0.189, "highest_NQR_line_MHz": 0.144}}}, "ground_state": {"method": "r²SCAN+rVV10", "program": "dft", "energy_above_hull_meV_per_atom": 323, "magnetic_order": "antiferromagnetic"}, "notes_on_the_results": {"notes": ["By Löwdin's projections, Mn's d orbitals hold 5.20 electrons, and dxy + dx²−y² − (dxz + dyz)/2 − dz² is −0.02, with z along the axis of Vzz. These counts move charge from anions to cations, so they compare only between sites with like neighbours, and to about 0.03 electron. A positive imbalance makes Vzz more positive, but uneven p orbitals, which aren't counted, often outweigh it.", "Where the asymmetry is near 1, Vzz's sign and axis say little.", "The remaining notes are on the crystal's structure and ground state.", "The crystal's relaxation moved far from the starting structure.", "Its volume ends 10% smaller and its cell's c ends 8% shorter than in the measured structure from which it began. The calculation leaves out thermal and zero-point expansion."]}, "run_times": {"this_property": ["r²SCAN+rVV10 single point with electric field gradients (62 atoms, 72 k-points, spin-polarised): 72 s on 16 vCPUs (AMD EPYC).", "r²SCAN+rVV10 single point (62 atoms, 72 k-points, spin-polarised): 96 s on 16 vCPUs (AMD EPYC).", "Together these used 45 vCPU-minutes."]}}